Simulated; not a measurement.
{"formula": "ZnIn4P4S", "space_group": "R3m", "property": "band gap", "method": {"name": "HSE06, without phonons or spin–orbit coupling, but for the values that name the coupling", "program": "dft", "known_error": "In our tests on 150 semiconductors to which it gave 1 to 4 eV, HSE06 missed the measured gap by 0.3 eV on average, and was up to about 1 eV too narrow in ionic ones."}, "values": {"band_gap_eV": 1.38, "gap_type": "direct", "valence_top_at": "Γ", "conduction_bottom_at": "Γ", "least_direct_gap_eV": 1.38, "band_gap_with_spin_orbit_eV": 1.34}, "structure": {"cell": {"a": 4.113, "c": 50.026}, "sites": [["Zn", "3a", 0, 0, 0], ["In", "3a", 0, 0, 0.2001], ["In", "3a", 0, 0, 0.3966], ["In", "3a", 0, 0, 0.6015], ["In", "3a", 0, 0, 0.7983], ["P", "3a", 0, 0, 0.0461], ["P", "3a", 0, 0, 0.2513], ["P", "3a", 0, 0, 0.4478], ["P", "3a", 0, 0, 0.8495], ["S", "3a", 0, 0, 0.6516]], "relaxed_in": "r²SCAN+rVV10", "starting_structure": "a calculated one, made by putting other elements into a structure from the Materials Project or the Crystallography Open Database and relaxing it with the learned potential PET-OMat"}, "ground_state": {"method": "r²SCAN+rVV10", "program": "dft", "energy_above_hull_meV_per_atom": 38, "band_gap_eV": 0.98, "magnetic_order": "none"}, "notes_on_the_results": {"notes": ["The gap with spin–orbit coupling is HSE06's, less the 0.04 eV that the coupling takes from the gap in r²SCAN on this structure."]}, "run_times": {"this_property": ["HSE06 single point with band energies (10 atoms, 100 k-points, bands at 1 k-point): 37 s on 16 vCPUs (AMD EPYC).", "r²SCAN single point, 2 runs (10 atoms): 6 s (49 k-points) and 13 s (196 k-points) on 4 vCPUs (AMD EPYC).", "r²SCAN single point with band energies, 2 runs (10 atoms, 49 k-points): 6 s (bands at 3 k-points) and 11 s (bands at 28 k-points) on 4 vCPUs (AMD EPYC).", "r²SCAN+SOC single point with band energies (10 atoms, 49 k-points, with a search for the band edges over many further k-points): 19 s on 16 vCPUs (AMD EPYC).", "Together these used 17 vCPU-minutes.", "Of these, the runs added for a study of the band edges with spin–orbit coupling (methods run: r²SCAN, r²SCAN+SOC) used 7.5 vCPU-minutes.", "A calculation may also rest on runs that weren't added for it."]}}